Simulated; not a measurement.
{"formula": "V5GaB2", "space_group": "I4/mcm", "property": "electric field gradients and quadrupole couplings", "method": {"name": "r²SCAN", "program": "dft", "known_error": "In our tests on 74 crystals, 83 quadrupole couplings of various elements lay typically 10% from the measured ones, and within 25% four times in five, though small ones can be far off."}, "notes": ["The gradients are for atoms at rest. Vzz is the tensor's principal value of largest size. A coupling is the size of eQVzz/h, for the isotope's tabulated quadrupole moment Q (Stone, IAEA, INDC(NDS)-0833, 2021). A site's number counts its element's sites in the structure's order."], "caution": "Some of these results are doubtful; see the notes after them.", "values": {"sites": {"V1": {"Vzz_1e21_V_per_m2": 3.08, "asymmetry": 0.0, "isotope": "51V", "quadrupole_coupling_size_MHz": 3.87, "highest_NQR_line_MHz": 0.829}, "V2": {"Vzz_1e21_V_per_m2": -2.49, "asymmetry": 0.67, "isotope": "51V", "quadrupole_coupling_size_MHz": 3.13, "highest_NQR_line_MHz": 0.639}, "Ga": {"Vzz_1e21_V_per_m2": 0.63, "asymmetry": 0.0, "Vzz_axis": "along c (towards a neighbouring V)", "isotope": "69Ga", "quadrupole_coupling_size_MHz": 2.59, "highest_NQR_line_MHz": 1.3}, "B": {"Vzz_1e21_V_per_m2": 0.43, "asymmetry": 0.09, "isotope": "11B", "quadrupole_coupling_size_MHz": 0.418, "highest_NQR_line_MHz": 0.209}}}, "structure": {"cell": {"a": 5.797, "c": 10.882}, "sites": [["V", "4c", 0, 0, 0], ["V", "16l", 0.1702, 0.6702, 0.1328], ["Ga", "4a", 0, 0, 0.25], ["B", "8h", 0.384, 0.884, 0]], "relaxed_in": "r²SCAN", "starting_structure": "a calculated one from the Alexandria database"}, "ground_state": {"method": "r²SCAN", "program": "dft", "energy_above_hull_meV_per_atom": 46, "magnetic_order": "none"}, "notes_on_the_results": {"notes": ["By Löwdin's projections, Ga's p orbital along the axis of Vzz holds 0.95 electrons, and the two across it 0.97 each on average. These counts move charge from anions to cations, so they compare only between sites with like neighbours, and to about 0.03 electron. In our tests an imbalance of under 0.2 electron followed the gradient poorly.", "At V1, V2 and B, a coarser mesh of k-points may change the gradient by up to a quarter, or by 0.04 × 10²¹ V/m² where it is small."]}, "run_times": {"this_property": ["r²SCAN single point with electric field gradients (16 atoms, 1,024 k-points): 11 s on 16 vCPUs (Intel Xeon).", "r²SCAN single point with electric field gradients (16 atoms, 600 k-points): 19 s on 4 vCPUs (AMD EPYC).", "r²SCAN single point (16 atoms, 600 k-points): 32 s on 4 vCPUs (AMD EPYC).", "Together these used 6.3 vCPU-minutes."]}}